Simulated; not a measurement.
{"formula": "NiPdGe", "space_group": "P-62m", "property": "electric field gradients and quadrupole couplings", "method": {"name": "r²SCAN", "program": "our DFT code", "known_error": "In our tests on 74 crystals, 83 quadrupole couplings of various elements lay typically 10% from the measured ones, and within 25% four times in five, though small ones can be far off."}, "notes": ["The gradients are for atoms at rest. Vzz is the tensor's principal value of largest size. A coupling is the size of eQVzz/h, for the isotope's tabulated quadrupole moment Q (Stone, IAEA, INDC(NDS)-0833, 2021). A site's number counts its element's sites in the structure's order.", "The gradient at Pd is what is left of large parts that cancel. In our repeats of gradients over 0.3 × 10²¹ V/m² that passed our other checks, our DFT code's and VASP's sizes differed by over a quarter at 3 of 36 sites of Pd and 12 of 55 of Pt.", "The gradient at Ni is less sure than the known error says. In our repeats of gradients over 0.3 × 10²¹ V/m² that passed our other checks, our DFT code's and VASP's sizes differed by over a quarter at 17 of 48 sites of Ni and 12 of 44 of Ir, against 4% of all others."], "caution": "Some of these results are doubtful; see the notes after them.", "values": {"sites": {"Ni": {"Vzz_1e21_V_per_m2": -1.24, "asymmetry": 0.27, "isotope": "61Ni", "quadrupole_coupling_size_MHz": 4.84, "highest_NQR_line_MHz": 2.45}, "Pd": {"Vzz_1e21_V_per_m2": -2.99, "asymmetry": 0.83, "isotope": "105Pd", "quadrupole_coupling_size_MHz": 47.7, "highest_NQR_line_MHz": 13.0}, "Ge1": {"Vzz_1e21_V_per_m2": -4.22, "asymmetry": 0.0, "Vzz_axis": "along c", "isotope": "73Ge", "quadrupole_coupling_size_MHz": 20.0, "highest_NQR_line_MHz": 3.34}, "Ge2": {"Vzz_1e21_V_per_m2": 6.51, "asymmetry": 0.0, "Vzz_axis": "along c", "isotope": "73Ge", "quadrupole_coupling_size_MHz": 30.9, "highest_NQR_line_MHz": 5.14}}}, "structure": {"cell": {"a": 6.224, "c": 3.586}, "sites": [["Ni", "3f", 0.2524, 0, 0], ["Pd", "3g", 0.5964, 0, 0.5], ["Ge", "1b", 0, 0, 0.5], ["Ge", "2c", "1/3", "2/3", 0]], "relaxed_in": "r²SCAN", "starting_structure": "a calculated one from the Alexandria database"}, "ground_state": {"method": "r²SCAN", "program": "our DFT code", "energy_above_hull_meV_per_atom": 42, "magnetic_order": "none"}, "notes_on_the_results": {"notes": ["By Löwdin's projections, Ge1's p orbital along the axis of Vzz holds 1.08 electrons, and the two across it 1.05 each on average; Ge2's p orbital along the axis of Vzz holds 0.94 electrons, and the two across it 1.03 each on average. These counts move charge from anions to cations, so they compare only between sites with like neighbours, and to about 0.03 electron. In our tests an imbalance of under 0.2 electron followed the gradient poorly.", "At Ni and Pd, a coarser mesh of k-points may change the gradient by up to a quarter, or by 0.04 × 10²¹ V/m² where it is small.", "Where the asymmetry is near 1, Vzz's sign and axis say little.", "The remaining notes are on the crystal's structure and ground state.", "The crystal lies 42 meV per atom above another structure of this formula, one from the Materials Project in space group P4/nmm."]}, "run_times": {"this_property": ["Our DFT code, r²SCAN single point with electric field gradients (9 atoms, 3,887 k-points): 38 s on 16 vCPUs (Intel Xeon).", "Our DFT code, r²SCAN single point with electric field gradients (9 atoms, 1,800 k-points): 95 s on 4 vCPUs (Intel Xeon).", "Our DFT code, r²SCAN single point (9 atoms, 896 k-points): 80 s on 4 vCPUs (Intel Xeon).", "Together these used 22 vCPU-minutes."]}}